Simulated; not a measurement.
{"material": "amorphous SiO₂/largely crystalline HfO₂ with an oxide layer of 75% Sc and 25% Mo", "family": "dipole layers between amorphous silica and largely crystalline hafnia", "design": {"dopant": "Sc", "codopant": "Mo", "share": 25}, "added_cations_1e14_per_cm2": {"Mo": 1.81, "Sc": 5.44}, "method": "Learned potentials made this structure. NEP89 quenched the two films, and PET-MAD relaxed them, and then, with every mass set to 25 u, melted the middle of the stack at 5000 K, held it at 3200 K for 4.5 ps, cooled it to 1400 K in 9 ps and then to 100 K, and relaxed it. r²SCAN at 500 eV (PAW, Γ point, dipole correction) then relaxed it for up to 12 steps, towards 0.12 eV/Å. Atoms tagged 0 stayed where the potentials put them, and those tagged 2 moved as one body. The undoped stacks' and crystalline oxides' values were calculated beforehand in the DFT code, with the same PAW files. A threshold shift is the vacuum step of a blank, which is the same stack with a layer of HfO₂, less this stack's.", "check_against_measurements": "This method missed its check: for six elements, differences between mean shifts were 0.32 V off, where 0.25 was allowed and predicting no change gives 0.44. That supports a large change's direction, and not its size. The other quantities are unchecked. No measured shift was compared for Mo. Measured with Sc alone, in other stacks: −0.05 V for a whole film of its oxide, with fixed charge taken out (Adachi et al., ECS Transactions 11(4), 157, 2007).", "limits": "There is no silicon channel, gate metal or fixed charge, and the layer was put at the interface by hand. The potentials have no explicit long-range electrostatics. PET-MAD's energies favour large dipoles more than r²SCAN's do, so it probably exaggerates differences between layers. The slab's free faces can set its gap. The melt's height is fixed by an assumed volume for each oxide, which the added thickness mostly repeats.", "note": "This is one small glass. Its step scatters from glass to glass by 0.6 to 1.2 V, depending on the layer, so only the mean of many is a prediction. A state's shares are as the DFT code divides it among the atoms, and another division would give other shares.", "zero_of_the_shifts": "The blank only adds HfO₂ to HfO₂, which should shift nothing, yet its vacuum step lies 0.26 ± 0.05 V from that of the stack with no layer, for an unknown cause. So the zero of these shifts is unsure by about that much, and those from the blank were mostly more negative than the measured ones. This layer's mean shift is negative from the blank and positive from the stack with no layer, so the calculation doesn't show which way it moves a threshold.", "threshold_shift_of_all_cells_V": {"mean": -0.052, "standard_error": 0.078, "cells": 125, "mean_from_the_stack_with_no_layer": 0.204}, "r2SCAN": {"vacuum_step_hafnia_less_silica_eV": -2.186, "slab_gap_eV": 2.207, "highest_filled_state_shares": {"O": 0.94, "Si": 0.04, "Hf": 0.0, "Mo": 0.0, "Sc": 0.02}, "lowest_empty_state_shares": {"O": 0.4, "Si": 0.0, "Hf": 0.06, "Mo": 0.54, "Sc": 0.0}, "threshold_shift_V": 1.639, "largest_force_left_eV_per_angstrom": 0.105, "dopants": {"Mo": {"effective_coordination_number": 3.92, "oxygen_bond_angstrom": 1.792, "share_of_its_oxygens_on_Si": 0.0, "share_of_its_oxygens_on_Hf": 0.78}, "Sc": {"effective_coordination_number": 4.53, "oxygen_bond_angstrom": 2.054, "share_of_its_oxygens_on_Si": 0.4, "share_of_its_oxygens_on_Hf": 0.68}}, "Si_O_Si_bridges": 41, "oxygens_on_one_Si": 14, "O_O_bonds": 0}, "structure_from_the_learned_potentials": {"cell_angstrom": [10.5, 10.5, 29.0], "elements": "O O Si Si O O O O O Si O O O Si Si Si O O Si O Si O O Si O Si O Si O O O O O O O Si Si O Si O Si Si Si O O O Si Si O Si O O O O Si O O Si O O O O O O Si O O O O O Si O Hf O O O O Hf Hf Hf O O O O O Hf O Hf O Hf O O O O Hf Hf O O Hf O O O Hf Hf Hf O O O O Hf O O Hf O O Hf Hf O O O O O O O O Hf O Hf O O O O Hf O O O Hf Hf O Hf O O Hf O Mo O O O Sc O Sc Sc O O O O Sc O O O Sc O Sc O O Mo O", "tags": "01011100010100111110101100111011011000000010000101000001101110110101001122121222111121212111222212121112122211222112112212211112111212212221121211111111111111111111111", "positions_angstrom": [[4.548, 9.423, 6.11], [9.93, 3.351, 9.206], [1.286, 8.733, 8.719], [0.176, 1.966, 9.737], [3.221, 7.298, 13.347], [3.635, 0.353, 10.112], [8.358, 1.677, 8.281], [8.595, 7.397, 7.574], [8.01, 4.345, 7.386], [5.048, 6.477, 9.962], [7.079, 8.586, 5.621], [9.505, 1.334, 10.732], [4.397, 6.359, 8.497], [4.321, 5.8, 7.001], [2.913, 6.533, 11.97], [2.201, 0.213, 10.856], [8.806, 8.266, 10.067], [8.782, 2.693, 13.024], [7.669, 7.574, 10.996], [0.946, 1.65, 8.263], [9.381, 7.181, 8.939], [2.76, 8.645, 8.032], [5.945, 1.373, 9.516], [4.622, 4.047, 11.551], [8.089, 6.135, 5.395], [7.242, 4.876, 6.041], [3.928, 7.184, 10.863], [4.342, 1.696, 9.58], [1.418, 6.602, 11.468], [6.336, 0.711, 5.139], [5.454, 5.02, 10.534], [0.286, 3.21, 14.763], [6.229, 2.314, 7.178], [10.266, 8.894, 16.385], [2.473, 1.75, 14.275], [0.662, 1.818, 6.652], [0.393, 9.435, 6.045], [3.767, 2.085, 8.113], [6.037, 2.273, 5.58], [2.039, 2.406, 6.076], [8.977, 3.139, 7.85], [6.831, 1.205, 8.179], [9.13, 1.184, 12.319], [0.237, 0.528, 5.746], [6.647, 10.227, 7.558], [4.456, 2.57, 5.44], [3.451, 2.866, 6.695], [6.858, 9.821, 13.193], [1.895, 8.942, 5.603], [1.348, 2.143, 15.355], [9.952, 2.892, 6.567], [6.951, 3.549, 5.069], [3.434, 4.455, 6.977], [9.718, 8.455, 5.452], [8.378, 7.651, 5.987], [4.02, 2.876, 10.625], [1.457, 1.667, 10.705], [3.227, 8.516, 6.458], [5.335, 10.252, 13.231], [8.338, 6.366, 11.884], [7.683, 0.47, 12.447], [3.613, 6.975, 6.13], [3.395, 6.489, 16.29], [6.414, 7.339, 10.015], [6.135, 9.835, 6.06], [9.155, 5.742, 9.531], [0.512, 7.299, 8.896], [7.182, 8.427, 12.327], [0.296, 9.447, 7.658], [5.799, 5.492, 6.435], [9.951, 3.789, 13.528], [1.344, 9.569, 10.082], [1.37, 10.463, 22.401], [5.204, 8.717, 21.922], [10.467, 8.614, 18.919], [0.001, 10.467, 23.874], [1.527, 7.033, 20.358], [9.206, 1.713, 23.502], [1.369, 6.963, 22.4], [9.206, 8.711, 23.504], [3.583, 7.536, 18.789], [9.172, 0.241, 19.46], [4.757, 1.252, 15.7], [7.417, 9.229, 14.632], [5.25, 6.966, 23.88], [6.657, 8.474, 16.491], [8.061, 10.463, 23.93], [4.191, 5.727, 17.918], [2.481, 1.713, 22.118], [0.613, 5.492, 19.635], [5.902, 4.868, 19.301], [1.281, 0.053, 20.339], [0.002, 6.966, 23.875], [8.061, 3.464, 23.929], [3.954, 8.712, 23.505], [6.618, 6.963, 22.406], [6.899, 7.078, 20.272], [10.454, 5.219, 21.917], [0.269, 10.359, 17.733], [7.729, 1.713, 22.118], [8.152, 7.144, 15.964], [2.475, 9.418, 15.123], [3.524, 0.114, 13.961], [1.369, 3.463, 22.401], [8.659, 8.815, 20.016], [8.061, 6.962, 23.931], [5.25, 10.465, 23.879], [7.73, 5.214, 22.117], [8.455, 3.692, 19.968], [5.233, 0.637, 19.229], [7.732, 8.712, 22.118], [5.25, 3.465, 23.881], [3.953, 5.213, 23.507], [7.955, 8.561, 18.18], [6.363, 5.948, 14.076], [3.954, 1.712, 23.507], [9.75, 2.05, 20.015], [9.221, 6.566, 19.726], [10.455, 8.718, 21.918], [5.203, 5.218, 21.923], [2.104, 2.854, 16.602], [0.001, 3.464, 23.873], [2.809, 3.464, 23.929], [10.01, 7.936, 13.763], [3.836, 1.99, 18.918], [2.176, 2.869, 18.523], [6.961, 2.974, 15.362], [6.619, 10.462, 22.407], [3.994, 9.798, 19.967], [0.886, 3.466, 20.204], [0.334, 5.846, 17.74], [2.809, 10.463, 23.929], [9.553, 7.305, 17.429], [10.454, 1.718, 21.916], [2.483, 8.714, 22.114], [0.319, 1.876, 18.353], [9.206, 5.213, 23.503], [6.618, 3.464, 22.406], [5.203, 1.718, 21.923], [8.305, 7.096, 13.896], [5.784, 7.037, 17.677], [2.808, 6.963, 23.928], [2.182, 8.906, 19.745], [2.481, 5.214, 22.116], [7.608, 5.302, 19.436], [2.59, 4.817, 18.83], [2.143, 9.733, 17.863], [4.981, 8.366, 15.391], [10.263, 5.666, 11.164], [5.597, 3.442, 12.662], [3.435, 8.547, 16.689], [0.426, 9.549, 14.439], [0.547, 0.798, 15.889], [10.203, 0.41, 13.203], [8.058, 5.341, 17.801], [5.39, 9.684, 17.779], [5.401, 8.277, 19.443], [6.449, 1.859, 17.942], [4.783, 4.029, 16.801], [8.982, 5.025, 14.034], [7.082, 4.114, 13.665], [3.479, 4.981, 12.253], [4.502, 6.586, 14.548], [2.433, 10.24, 12.374], [0.26, 4.116, 12.206], [5.683, 2.515, 16.463], [6.724, 10.102, 20.248]]}, "structure_after_r2SCAN": {"cell_angstrom": [10.5, 10.5, 29.0], "elements": "O O Si Si O O O O O Si O O O Si Si Si O O Si O Si O O Si O Si O Si O O O O O O O Si Si O Si O Si Si Si O O O Si Si O Si O O O O Si O O Si O O O O O O Si O O O O O Si O Hf O O O O Hf Hf Hf O O O O O Hf O Hf O Hf O O O O Hf Hf O O Hf O O O Hf Hf Hf O O O O Hf O O Hf O O Hf Hf O O O O O O O O Hf O Hf O O O O Hf O O O Hf Hf O Hf O O Hf O Mo O O O Sc O Sc Sc O O O O Sc O O O Sc O Sc O O Mo O", "tags": "01011100010100111110101100111011011000000010000101000001101110110101001122121222111121212111222212121112122211222112112212211112111212212221121211111111111111111111111", "positions_angstrom": [[4.548, 9.423, 6.11], [9.929, 3.334, 9.228], [1.286, 8.733, 8.719], [0.17, 1.936, 9.74], [3.166, 7.23, 13.368], [3.632, 0.321, 10.071], [8.358, 1.677, 8.281], [8.595, 7.397, 7.574], [8.01, 4.345, 7.386], [5.011, 6.44, 9.978], [7.079, 8.586, 5.621], [9.499, 1.302, 10.748], [4.397, 6.359, 8.497], [4.321, 5.8, 7.001], [2.858, 6.471, 11.981], [2.211, 0.191, 10.842], [8.792, 8.22, 10.099], [8.744, 2.608, 13.05], [7.663, 7.501, 11.017], [0.946, 1.65, 8.263], [9.38, 7.175, 8.939], [2.76, 8.645, 8.032], [5.946, 1.379, 9.52], [4.577, 3.998, 11.558], [8.089, 6.135, 5.395], [7.242, 4.876, 6.041], [3.862, 7.123, 10.869], [4.338, 1.677, 9.567], [1.358, 6.521, 11.49], [6.336, 0.711, 5.139], [5.407, 4.98, 10.556], [0.223, 3.122, 14.812], [6.229, 2.314, 7.178], [10.175, 8.822, 16.443], [2.4, 1.628, 14.321], [0.662, 1.818, 6.652], [0.393, 9.435, 6.045], [3.767, 2.085, 8.113], [6.037, 2.273, 5.58], [2.039, 2.406, 6.076], [8.977, 3.139, 7.85], [6.831, 1.205, 8.179], [9.117, 1.112, 12.329], [0.237, 0.528, 5.746], [6.647, 10.227, 7.558], [4.456, 2.57, 5.44], [3.451, 2.866, 6.695], [6.837, 9.739, 13.218], [1.895, 8.942, 5.603], [1.286, 2.048, 15.397], [9.952, 2.892, 6.567], [6.951, 3.549, 5.069], [3.434, 4.455, 6.977], [9.718, 8.455, 5.452], [8.378, 7.651, 5.987], [3.978, 2.833, 10.63], [1.449, 1.636, 10.708], [3.227, 8.516, 6.458], [5.316, 10.18, 13.27], [8.34, 6.288, 11.898], [7.682, 0.367, 12.459], [3.613, 6.975, 6.13], [3.372, 6.385, 16.32], [6.382, 7.29, 10.071], [6.135, 9.835, 6.06], [9.127, 5.727, 9.508], [0.512, 7.299, 8.896], [7.172, 8.333, 12.374], [0.296, 9.447, 7.658], [5.799, 5.492, 6.435], [9.909, 3.706, 13.562], [1.332, 9.55, 10.093], [1.328, 10.358, 22.457], [5.163, 8.613, 21.978], [10.396, 8.512, 18.972], [-0.04, 10.362, 23.93], [1.48, 6.926, 20.409], [9.165, 1.608, 23.557], [1.328, 6.859, 22.456], [9.165, 8.607, 23.56], [3.548, 7.429, 18.836], [9.119, 0.155, 19.509], [4.668, 1.152, 15.729], [7.376, 9.167, 14.671], [5.208, 6.862, 23.936], [6.6, 8.381, 16.513], [8.02, 10.358, 23.985], [4.162, 5.63, 17.949], [2.44, 1.608, 22.173], [0.585, 5.384, 19.673], [5.876, 4.776, 19.335], [1.241, -0.06, 20.393], [-0.039, 6.861, 23.93], [8.02, 3.359, 23.984], [3.912, 8.607, 23.561], [6.577, 6.859, 22.462], [6.844, 6.978, 20.329], [10.413, 5.114, 21.972], [0.22, 10.261, 17.789], [7.688, 1.609, 22.173], [8.089, 7.053, 15.996], [2.406, 9.324, 15.142], [3.485, 0.013, 13.987], [1.328, 3.359, 22.456], [8.602, 8.72, 20.059], [8.019, 6.858, 23.986], [5.208, 10.36, 23.934], [7.689, 5.11, 22.172], [8.438, 3.569, 19.997], [5.205, 0.535, 19.249], [7.691, 8.608, 22.174], [5.209, 3.36, 23.936], [3.912, 5.108, 23.562], [7.885, 8.444, 18.24], [6.322, 5.86, 14.092], [3.913, 1.607, 23.562], [9.738, 1.943, 20.061], [9.166, 6.446, 19.803], [10.414, 8.613, 21.973], [5.162, 5.113, 21.978], [2.054, 2.76, 16.64], [-0.04, 3.36, 23.928], [2.768, 3.359, 23.984], [9.964, 7.851, 13.848], [3.806, 1.891, 18.955], [2.152, 2.776, 18.557], [6.878, 2.879, 15.356], [6.577, 10.358, 22.462], [3.962, 9.697, 19.996], [0.87, 3.358, 20.265], [0.285, 5.777, 17.797], [2.768, 10.358, 23.984], [9.484, 7.217, 17.465], [10.413, 1.613, 21.971], [2.441, 8.609, 22.17], [0.321, 1.765, 18.421], [9.164, 5.108, 23.558], [6.576, 3.359, 22.462], [5.162, 1.614, 21.978], [8.26, 7.008, 13.922], [5.729, 6.942, 17.696], [2.767, 6.858, 23.983], [2.154, 8.797, 19.787], [2.44, 5.109, 22.171], [7.587, 5.2, 19.487], [2.546, 4.725, 18.866], [2.08, 9.596, 17.901], [4.928, 8.262, 15.416], [10.238, 5.539, 11.13], [5.53, 3.375, 12.682], [3.367, 8.437, 16.7], [0.344, 9.479, 14.503], [0.476, 0.72, 15.959], [10.188, 0.351, 13.228], [8.019, 5.252, 17.847], [5.358, 9.58, 17.816], [5.368, 8.176, 19.469], [6.396, 1.744, 17.938], [4.722, 3.928, 16.835], [8.933, 4.939, 14.058], [7.04, 4.025, 13.659], [3.434, 4.927, 12.266], [4.448, 6.479, 14.551], [2.471, 10.216, 12.353], [0.228, 4.027, 12.251], [5.618, 2.412, 16.473], [6.676, 10.0, 20.297]]}, "run_times": ["melt and quench of 2 cells with the learned potential PET-MAD, 64 runs (167 atoms): 2,486 to 5,265 s each on 4 vCPUs (AMD EPYC, Intel Xeon).", "r²SCAN relaxation, 127 runs (167 atoms): 100 to 968 s each on 16 vCPUs (AMD EPYC, Intel Xeon).", "HSE06 single point, 4 runs (167 atoms): 435 to 449 s each on 16 vCPUs (AMD EPYC)."]}